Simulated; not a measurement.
{"formula": "GaMo4Se4S4", "space_group": "F-43m", "property": "effective masses", "method": {"name": "r²SCAN without spin–orbit coupling or phonons, as the bare bands' conductivity masses, averaged over each edge's carriers at 300 K", "program": "The DFT code and BoltzTraP2 26.3.1"}, "notes": ["The distance to the next band is the least at one k-point, among the states within 0.1 eV of the edge.", "The masses are averaged over magnetic domains.", "A density-of-states mass is that of one band with both spins which would hold as many carriers.", "The moments are held in their order, which a real crystal may have lost at 300 K. Another order, even of nearly the same energy, can halve or double a heavy mass.", "The remaining notes are on the crystal's structure and ground state.", "r²SCAN can choose the wrong magnetic order, or give one to a crystal that really has none."], "caution": "Some of these results are doubtful; see the notes after them.", "values": {"electron_mass_mₑ": 12, "electron_density_of_states_mass_mₑ": 9.1, "effective_density_of_conduction_states_at_300_K_per_cm3": 6.9e+20, "conduction_bottom_at": "X", "distance_to_the_next_conduction_band_of_its_spin_eV": 0.96, "distance_to_the_conduction_bottom_of_the_other_spin_eV": 0.83, "hole_mass_mₑ": 9.1, "hole_density_of_states_mass_mₑ": 7.8, "effective_density_of_valence_states_at_300_K_per_cm3": 5.5e+20, "valence_top_at": "X", "distance_to_the_next_valence_band_of_its_spin_eV": 0.04, "distance_to_the_valence_top_of_the_other_spin_eV": 0.1}, "structure": {"cell": {"a": 10.114}, "sites": [["Ga", "4a", 0, 0, 0], ["Mo", "16e", 0.4019, 0.4019, 0.4019], ["Se", "16e", 0.1359, 0.1359, 0.1359], ["S", "16e", 0.6297, 0.6297, 0.6297]], "relaxed_in": "r²SCAN", "starting_structure": "a calculated one from the Materials Project"}, "ground_state": {"method": "r²SCAN", "program": "dft", "energy_above_hull_meV_per_atom": 0, "magnetic_order": "ferromagnetic", "kind_of_order_is_decided_in_this_method": false}, "notes_on_the_results": {"notes": ["The gap of these bands, 0.36 eV, is well under HSE06's, 0.99, but HSE06 can overstate the gaps of such compounds, so either may be the nearer.", "The real crystal may be a metal, without these band edges.", "The remaining notes are on the crystal's structure and ground state.", "The magnetic order is undecided, since the lowest states are too close to rank with confidence.", "A distortion to a lower symmetry strains the crystal by up to 0.9% and shifts atoms by up to 0.04 Å, which is averaged out in the structure that is given.", "In r²SCAN, a gap as narrow as this crystal's is often half the real one, or less."], "on_the_method": {"known_error": "We have no test on magnets or on bands as narrow as its electrons' and holes', whose masses depend strongly on the functional, and whose real carriers often hop as small polarons."}}, "run_times": {"this_property": ["r²SCAN single point with band energies, 6 runs (13 atoms, 144 k-points, spin-polarised): from 13 s (bands at 1 k-point) to 88 s (bands at 320 k-points) on 16 vCPUs (AMD EPYC), summing to 4.6 min.", "BoltzTraP2, band interpolation and Boltzmann transport (13 atoms, 6 bands, 311 irreducible k-points): 6 s on 4 vCPUs (AMD EPYC).", "Together these used 74 vCPU-minutes."]}}